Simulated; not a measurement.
{"formula": "AlN", "space_group": "F-43m", "property": "a first look at the phonon spectrum and its stability", "method": {"name": "harmonic phonons in a learned potential, starting from the crystal as relaxed in r²SCAN", "program": "the learned potential PET-OMAD", "settings": {"potential": "PET-OMAD"}, "run_in": "PET-OMAD", "by_quantity": ["standard entropy: PET-OMAD, harmonic, on a structure that the potential relaxed and DFT didn't, at 298 K", "heat capacity: PET-OMAD, harmonic, at constant volume, on a structure that the potential relaxed and DFT didn't, at 298 K", "highest phonon at Γ without LO–TO splitting: PET-OMAD, harmonic, on a structure that the potential relaxed and DFT didn't"], "in_general": "The potential, and not DFT, relaxes the crystal. Force constants come from moving each atom in a supercell. A potential has no electric fields or spins, so the LO–TO splitting is missing. In PET-MAD, 14 of 217 non-magnetic crystals known at room temperature have imaginary modes, and nine in ten of the stable ones' entropies lie within 8% of measured ones (CRC Handbook; Robie and Hemingway, 1995). The potential gives the forces, and no DFT is run. Our own scripts relax the crystal, and find the force constants and frequencies at the calculated wavevectors. phonopy interpolates, and the scripts sum over its modes."}, "notes": ["Dispersion: every mode's frequency in cm⁻¹ along three lines from Γ, in the reciprocal axes of the conventional cell, up to the wave that doubles the primitive cell. A point with * is interpolated."], "values": {"has_no_imaginary_phonon_by_a_learned_potential": true, "lowest_optical_phonon_at_Γ_(negative_if_imaginary)_by_a_learned_potential_in_cm⁻¹": 647, "highest_phonon_at_Γ_without_the_LO_shift_by_a_learned_potential_in_cm⁻¹": 647, "lowest_phonon_among_the_waves_that_double_the_cell_(negative_if_imaginary)_by_a_learned_potential_in_cm⁻¹": 218, "most_imaginary_phonon_(negative_or_0_if_there_is_none)_by_a_learned_potential_in_cm⁻¹": 0, "top_of_the_phonon_spectrum_by_a_learned_potential_in_cm⁻¹": 839, "mean_phonon_frequency_by_a_learned_potential_in_cm⁻¹": 510, "ratio_of_the_lowest_phonon_gap's_upper_edge_to_its_lower_(1_if_there_is_no_gap)_by_a_learned_potential": 1.12, "zero-point_energy_by_a_learned_potential_in_meV_per_atom": 94.8, "vibrational_entropy_at_298_K_by_a_learned_potential_in_J/(K·mol_of_atoms)": 10.6, "harmonic_heat_capacity_at_298_K_by_a_learned_potential_in_J/(K·mol_of_atoms)": 15.4}, "structure": {"cell": {"a": 4.37}, "sites": [["Al", "4a", 0, 0, 0], ["N", "4c", 0.25, 0.25, 0.25]], "relaxed_in": "r²SCAN", "starting_structure": "a calculated one from the Materials Cloud three-dimensional crystals database, as copied in the data set Massive Atomic Diversity"}, "notes_on_the_results": {"notes": ["Harmonic phonons in the learned potential PET-OMAD, which learned PBEsol, from moving each atom in a supercell at least 15 Å across. The potential itself relaxed the crystal, to 10.50 Å³ per atom, and every value here is for that structure, which DFT didn't relax. The potential has no electric fields, so a polar insulator's LO–TO splitting is missing, and the top of its spectrum may be too low.", "Stability: no mode is imaginary at the wavevectors that were calculated, and the interpolation finds none between them, though it can miss a weak instability to a uniform strain.", "At Γ the optical modes are at 647 (×3) cm⁻¹. The whole spectrum's top is 839 cm⁻¹.", "On the zone's boundary, where a wave doubles the cell, the lowest mode at each point is 218 cm⁻¹ at L and 320 cm⁻¹ at X. The softest has 70% of its kinetic energy on Al and 30% on N, and moves the atoms mostly across the wavevector. Al moves furthest.", "Branches, with each element's share of their kinetic energy: 3 from 0 to 570 cm⁻¹ (78% Al, 22% N); 3 from 639 to 839 cm⁻¹ (78% N, 22% Al). The gap between them is 69 cm⁻¹ wide, and the frequency of its upper edge is 1.12 times that of its lower edge.", "The mean frequency is 510 cm⁻¹. By element it is 421 for Al and 599 for N. At 298 K the root-mean-square displacement along one axis is 0.057 Å for Al and 0.060 Å for N.", "The zero-point energy is 94.8 meV per atom, and the vibrational free energy, with it, is 83 meV per atom at 298 K, 28 at 600 K and −97 at 1000 K. At 298 K the entropy is 10.6 and the heat capacity at constant volume 15.4 J/(K·mol of atoms), which is 62% of 3R. These leave out anharmonicity, thermal expansion and any part of the electrons or spins.", "Along (ζ, 0, 0), ζ = 0: 0 (×3), 647 (×3); ζ = 1/4*: 146 (×2), 169, 655 (×2), 770; ζ = 1/2: 234 (×2), 343, 651 (×2), 815; ζ = 3/4*: 296 (×2), 490, 650 (×2), 753; ζ = 1: 320 (×2), 570, 650 (×2), 696.", "Along (ζ, ζ, 0), ζ = 0: as above; ζ = 1/4: 122, 188, 271, 643, 652, 831; ζ = 1/2: 231, 346, 444, 639, 670, 746; ζ = 3/4: 299, 401, 518, 645, 651, 705; ζ = 1: 320 (×2), 570, 650 (×2), 696.", "Along (ζ, ζ, ζ), ζ = 0: as above; ζ = 1/8*: 99 (×2), 185, 649 (×2), 761; ζ = 1/4*: 163 (×2), 342, 650 (×2), 826; ζ = 3/8*: 201 (×2), 498, 644 (×2), 747; ζ = 1/2: 218 (×2), 564, 641 (×2), 710."]}, "run_times": {"this_calculation": ["The learned potential PET-OMAD, relaxation, and finite-displacement phonons in a supercell (256 atoms, 12 displacements): 14 s on 4 vCPUs (AMD EPYC).", "phonopy, phonon spectrum and thermal properties from given force constants (2 atoms): 1 s on 4 vCPUs (AMD EPYC).", "phonopy, phonon dispersion from given force constants (2 atoms): 2 s on 4 vCPUs (AMD EPYC).", "Together these used 68 vCPU-seconds."]}}